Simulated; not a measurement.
{"formula": "ZrCo", "space_group": "Pm-3m", "property": "relaxed structure and ground state", "method": {"name": "HSEsol", "program": "dft", "in_general": "The crystal is relaxed with density functional theory in a plane-wave PAW code, using HSEsol, a hybrid of PBEsol with a quarter of exact exchange at short range, with spin. DFT starts from a learned potential's guess (PET-MAD or PET-OMat) where that lies near the starting structure, and from the starting structure too where the guess goes far. A few collinear magnetic orders are tried wherever a moment survives, and the relaxation keeps the starting symmetry unless such an order lowers it. All this is at 0 K, for perfectly ordered crystals, without zero-point energy, spin–orbit coupling, a Hubbard U or long-range dispersion forces. Here r²SCAN relaxes each crystal first and searches its magnetic orders. HSEsol then relaxes it again on a coarser k-mesh, and its energy is corrected to the usual mesh by the change that r²SCAN shows between the two. In HSE06, where we tested it, that leaves an error of about 2 meV per atom in an insulator, and up to 20 in a metal. Where both functionals give a crystal no moments and a gap of over 0.15 eV, and r²SCAN shows that the coarser mesh displaces its structure, that is corrected in the same way.", "caveats": ["In a magnetic alloy or element, HSEsol has several states of the d orbitals, and one of lower symmetry may lie below this one. In our tests in HSE06 one did in four of eight such metals, by 0.04 to 0.21 eV per atom. Opposed spins can themselves lower the symmetry and reach such a state, so the difference between the two orders may be off by as much.", "The hcp Co that was compared keeps the crystal's symmetry. In our tests in HSE06, a state of its d orbitals with lower symmetry lay up to 0.11 eV per atom below that, though still above fcc Co.", "HSEsol keeps HSE06's screening length, which HSE06's authors chose partly by its agreement with 13 solids' measured band gaps."]}, "notes": ["In a magnetic alloy or element, HSEsol has several states of the d orbitals, and one of lower symmetry may lie below this one. In our tests in HSE06 one did in four of eight such metals, by 0.04 to 0.21 eV per atom. Opposed spins can themselves lower the symmetry and reach such a state, so the difference between the two orders may be off by as much.", "HSEsol began from r²SCAN's result, and ran on a coarser k-mesh. Its energy is corrected to the usual mesh by the change that r²SCAN shows between the two, which in a metal leaves it uncertain by 5 to 20 meV per atom.", "The hcp Co that was compared keeps the crystal's symmetry. In our tests in HSE06, a state of its d orbitals with lower symmetry lay up to 0.11 eV per atom below that, though still above fcc Co."], "values": {"volume_Å3_per_atom": 16.48, "density_g_per_cm3": 7.57, "formation_energy_eV_per_atom": -0.415, "band_gap_eV": 0.0, "magnetic_order": "ferromagnetic", "net_spin_moment_μB_per_formula_unit": 1.0, "largest_atomic_spin_moment_μB": 1.75}, "structure": {"cell": {"a": 3.206}, "sites": [["Zr", "1a", 0, 0, 0], ["Co", "1b", 0.5, 0.5, 0.5]], "relaxed_in": "HSEsol", "starting_structure": "a measured one from the Crystallography Open Database", "before_relaxation": {"space_group": "Pm-3m", "cell": {"a": 3.194}, "sites": [["Zr", "1a", 0, 0, 0], ["Co", "1b", 0.5, 0.5, 0.5]]}}, "measured": ["Measured at an unlisted temperature: a = 3.194 Å (Vestnik Moskovskogo Universiteta, Khimiya 23, 35, 1968; COD 1524036). The relaxed volume is 1.1% larger."], "notes_on_the_results": {"notes": ["Relaxed ZrCo: space group Pm-3m, 2 atoms in the primitive cell, 16.48 Å³ per atom, 7.57 g/cm³", "Neighbours: Zr has 8 Co at 2.78 Å and 6 Zr at 3.21 Å. Co has 8 Zr at 2.78 Å and 6 Co at 3.21 Å.", "Formation energy: −0.415 eV per atom, from ω-Zr (space group P6/mmm; HSEsol puts this form 12 meV per atom lower than hcp Zr) and ferromagnetic fcc Co (space group Fm-3m; HSEsol puts this form 172 meV per atom lower than hcp Co).", "Magnetism: ferromagnetic, with a net moment of 1.00 μB per formula unit (μ₀M = 0.354 T). The moments within atomic spheres, whose radii are about 0.4 of each atom's shortest bond and so grow with it, are Zr −0.34, Co 1.75 μB. The opposed moments on Zr are too small to count in the order's name, and over 0.5 μB they would make it ferrimagnetic. r²SCAN searched the magnetic orders from six collinear starts, and its best with opposed spins was then relaxed in HSEsol too. In HSEsol that lies 31 meV per Co above parallel spins, give or take 40 on these k-meshes, which is too little to rank them. In r²SCAN itself, the best order with opposed spins lies 16.9 meV per Co above parallel spins.", "r²SCAN had relaxed the crystal to 16.53 Å³ per atom.", "Band gap (HSEsol): none, so it is a metal."]}, "run_times": {"this_calculation": ["The learned potential PET-OMat, first guess at the structure, which DFT may not use (2 atoms): 5 s on 4 vCPUs (AMD EPYC).", "r²SCAN single point, 12 runs: from 2 s (2 atoms, 1,458 k-points, light settings) to 27 s (8 atoms, 676 k-points, spin-polarised) on 4 vCPUs (AMD EPYC), summing to 2.0 min.", "r²SCAN single point (8 atoms, 1,728 k-points, spin-polarised): 26 s on 16 vCPUs (Intel Xeon).", "r²SCAN relaxation, 2 runs (2 atoms, spin-polarised): 23 s (2,916 k-points, 5 steps) and 34 s (6,912 k-points, 4 steps) on 4 vCPUs (AMD EPYC).", "r²SCAN relaxation, 2 runs (spin-polarised): 45 s (8 atoms, 256 k-points, 7 steps) and 84 s (4 atoms, 3,150 k-points, 5 steps) on 16 vCPUs.", "HSEsol single point, 4 runs (2 atoms, 12×12×12 k-mesh, spin-polarised): 49 s to 2.0 min each on 16 vCPUs, summing to 5.2 min.", "HSEsol single point, 2 runs (8 atoms, 432 k-points, spin-polarised): 2.5 to 4.4 min each on 32 vCPUs.", "HSEsol relaxation (2 atoms, 12×12×12 k-mesh, spin-polarised, 4 steps): 5.0 min on 16 vCPUs (Intel Xeon).", "HSEsol relaxation (8 atoms, 432 k-points, spin-polarised, 4 steps): 10 min on 32 vCPUs (Intel Xeon).", "Together these used 13 vCPU-hours."]}}